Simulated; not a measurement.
{"formula": "K6Au2HgO", "space_group": "C2/m", "property": "orbital make-up of the electronic states", "method": {"name": "r²SCAN, with Löwdin's projections of the states", "program": "our DFT code", "known_error": "In our tests on 61 crystals, our DFT code and VASP agreed within 0.05 eV on a centre and 1 point on a share nine times in ten, but another choice of orbitals often changes a share by 10 to 60% of itself, and typically moves a centre by 0.1 eV, or by 0.3 for an early metal's d and 0.7 for a metal's p."}, "notes": ["Our DFT code projects the states on free atoms' orbitals, made orthogonal by Löwdin's method, and our own script averages over energy, so counts and shares are approximate.", "A shell's centre is the mean energy of the middle 80% of its filled states, over all its element's atoms, and its marks are the means around their 10% and 90% points. Its count includes its share of the bonds, so a formally empty shell has one too.", "What a shell has below the lowest energy that is counted, as in the 2s bands of N, O and F, is left out, so its count can be short.", "Energies are from the Fermi level, and states are counted down to −12 eV, or −17 for K 3p and Hg 5d. A shell may have gaps between its marks, so its centre is a mean and needn't be a level. Weight in a distant band can pull a mark far out, and the centre too.", "Densities of states are of both spins, and are converged to about 5%, except beside narrow peaks and in dips. Those at the Fermi level are averaged over about 0.1 eV, so beside a steep edge they take in its tail.", "The empty d shell of K isn't projected on, though those of Ca, Sr and Ba are. So the other atoms' figures take in part of that weight, and can read up to about a fifth higher than they would beside one of those three.", "These states are calculated without spin–orbit coupling, which would split Au 5d and Hg 5d."], "caution": "Some of these results are doubtful; see the notes after them.", "values": {"filled_shells": {"K 3p": {"electrons_per_atom": 5.9, "centre_eV": -15.35, "lower_mark_eV": -15.6, "upper_mark_eV": -15.1}, "Au 5d": {"electrons_per_atom": 9.9, "centre_eV": -3.99, "lower_mark_eV": -4.2, "upper_mark_eV": -3.8}, "Hg 5d": {"electrons_per_atom": 10.0, "centre_eV": -7.68, "lower_mark_eV": -8.0, "upper_mark_eV": -7.5}, "O 2p": {"electrons_per_atom": 5.4, "centre_eV": -1.78, "lower_mark_eV": -1.9, "upper_mark_eV": -1.6}}, "states_at_the_fermi_level_per_eV_per_atom": 0.31, "mean_states_per_eV_per_atom_in_ranges_from_the_fermi_level": {"−1.5 to 0 eV": 0.14, "−0.3 to 0 eV": 0.35, "0 to 0.3 eV": 0.34, "0 to 1.5 eV": 0.45}, "shares_at_the_fermi_level_percent": {"O 2p": 5, "Au 5d": 1, "the rest": 94}, "states_at_the_fermi_level_per_eV_per_atom_of_its_element": {"Au 5d": 0.016, "Hg 5d": 0.005, "O 2p": 0.14}}, "structure": {"cell": {"a": 9.043, "b": 9.849, "c": 8.36, "beta": 114.13}, "sites": [["K", "4i", 0.2048, 0, 0.4467], ["K", "8j", 0.0623, 0.33, 0.7759], ["Au", "4i", 0.2203, 0, 0.8385], ["Hg", "2a", 0, 0, 0], ["O", "2d", 0, 0.5, 0.5]], "relaxed_in": "r²SCAN", "starting_structure": "a calculated one from the Alexandria database"}, "ground_state": {"method": "r²SCAN", "program": "our DFT code", "energy_above_hull_meV_per_atom": 36, "magnetic_order": "none"}, "notes_on_the_results": {"notes": ["Within 1.5 eV of the Fermi level the density of states, per eV and atom and averaged over about 0.1 eV, is highest (0.65) at the upper end of that range. Unaveraged, it is under 0.002, as in a gap or a very light band, from about −1.43 to −0.68 eV.", "The rest of the states lies in shells that aren't named, such as most elements' outer s, or in no orbital, as between the atoms. At the Fermi level it is so large that the named shells are a poor description. Most metals' empty p shells aren't projected on, so their neighbours' counts and shares take in part of that weight."]}, "run_times": {"this_property": ["Our DFT code, r²SCAN single point with density of states (10 atoms, 180 k-points, 1,089-point k-mesh for the density of states): 67 s on 16 vCPUs (Intel Xeon)."]}}